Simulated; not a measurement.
{"material": "amorphous Ge₁₄Sb₁₄Se₇₂", "family": "selector and phase-change alloys", "design": {"base": "Se", "second": "Ge", "second_percent": 14, "third": "Sb", "third_percent": 14, "fourth": null, "fourth_percent": 0}, "nominal_atomic_percent": {"Ge": 14.0, "Sb": 14.0, "Se": 72.0}, "method": "One cell of this glass, which learned potentials quenched from the melt and DFT then relaxed. One cell's values scatter about the glass's. The melts were cooled under a load, which was chosen to bring six trial glasses near their measured densities. So fast a quench leaves more disorder than a real glass has, and the composition may really crystallise or unmix. VASP then calculated the cells in r²SCAN+rVV10 at one k-point, without spin. A cell counts as relaxed if no force is over 0.15 eV/Å. A learned potential proposes how the ions follow a strain or a field, and directions in which it slides are pinned. That can leave one cell's modulus a fifth too high. The moduli are Voigt's averages, an upper bound. Neighbours are counted within 0.4 Å of the sum of their covalent radii but not across four-membered rings, and their means are over the atoms. The mean bond length averages each kind of bond's median. The formation energy is from the elements' crystals and molecules, whose runs had their own cutoff and k-meshes, with no correction. The electrons' responses are plain r²SCAN's. The spectrum is of independent electrons on a finer mesh, with the empty bands raised by HSE06's shift. Tauc's line is fitted where α is 100,000 to 400,000 per cm. The index is at 1550 nm, from that spectrum alone. The index leaves out the defects' absorption, below the Tauc gap or under 0.25 eV in r²SCAN. A nearly gapless cell's index can be a fifth from the others'.", "check_against_measurements": {"summary": "Against measurements on chalcogenide films and glasses, this method's mean error, and its root-mean-square error in a change, were: density 3% low and 4% (32 cases, and 1 with no value); Young's modulus 14% low and 20% (32 cases); index 7% high and 11% (18 cases); dielectric constant κ 4% high and 24% (8 cases, and 2 with no value); Tauc gap 22% low and 29% (27 cases). Over amorphous materials of all sorts, they were 1% high and 2% for 50 bond lengths, and 1% high and 13% for 53 coordination numbers. Between like materials the Tauc gap did no better than predicting no change. There were too few cases to judge dielectric constant κ. No formation energy or thermal conductivity was compared.", "properties": {"density": {"bar": "met", "least_change_taken_as_resolved": "10%"}, "Young's modulus": {"bar": "missed, with an error in a change of 20%, against a bar of 13% and 44% for predicting no change", "least_change_taken_as_resolved": "22%"}, "refractive index": {"bar": "missed, with an error in a change of 11%, against a bar of 3.5% and 22% for predicting no change", "least_change_taken_as_resolved": "13%"}, "mean bond length": {"bar": "missed, with an error in a change of 2.7% among films, against a bar of 2% and 22% for predicting no change", "least_change_taken_as_resolved": "4%"}, "mean coordination number": {"bar": "missed, with an error in a change of 13% (15% among films), against a bar of 10% and 69% for predicting no change", "least_change_taken_as_resolved": "17%"}}, "failed": {"Tauc gap, between like materials": "an error in a change of 29%, against a bar of 9% and 24% for predicting no change"}}, "atoms_in_the_cell": {"Ge": 14, "Sb": 14, "Se": 72}, "density_g_per_cm3": 4.556, "youngs_modulus_gpa": 13.833, "mean_coordination": 2.48, "mean_bond_length_angstrom": 2.468, "formation_energy_ev_per_atom": -0.134, "bulk_modulus_gpa": 13.885, "shear_modulus_gpa": 5.185, "failures": [], "structure_from_the_learned_potential": {"cubic_cell_side_angstrom": 14.505, "positions_angstrom": {"Ge": [[11.463, 2.545, 5.14], [7.236, 9.309, 2.418], [2.486, 1.157, 3.015], [10.431, 0.292, 7.72], [8.589, 9.363, 8.442], [3.951, 7.445, 2.375], [3.499, 8.436, 13.3], [3.135, 11.14, 6.769], [8.824, 0.694, 0.771], [12.176, 9.194, 11.657], [4.085, 14.468, 6.0], [12.644, 4.622, 9.793], [1.79, 4.74, 9.814], [8.223, 3.862, 13.799]], "Sb": [[12.89, 13.624, 4.656], [5.086, 9.493, 9.32], [6.788, 12.6, 0.556], [13.862, 4.993, 3.944], [13.074, 12.782, 10.861], [11.968, 7.899, 8.309], [1.906, 13.928, 12.341], [0.187, 1.714, 7.823], [0.806, 9.041, 7.37], [13.466, 9.588, 3.612], [13.125, 10.322, 0.018], [7.982, 12.969, 9.103], [8.797, 7.131, 14.254], [10.205, 11.192, 2.995]], "Se": [[9.807, 0.166, 9.991], [13.825, 2.399, 5.375], [4.609, 12.259, 5.302], [2.494, 8.033, 11.14], [4.37, 5.85, 4.148], [3.516, 6.519, 0.218], [1.882, 0.426, 5.212], [10.646, 7.73, 10.63], [12.821, 3.389, 13.013], [11.94, 1.243, 13.206], [6.357, 6.6, 7.701], [4.698, 0.753, 13.78], [7.809, 7.257, 9.405], [13.606, 8.134, 13.187], [10.736, 0.519, 4.104], [0.796, 11.465, 6.393], [8.098, 10.411, 4.326], [5.521, 1.473, 4.887], [3.507, 11.563, 9.069], [4.509, 14.336, 11.615], [4.83, 2.687, 8.161], [1.518, 14.426, 1.245], [10.109, 4.958, 0.276], [2.281, 10.195, 14.267], [1.872, 7.862, 3.552], [6.243, 10.497, 11.464], [7.756, 6.408, 5.726], [7.866, 7.065, 2.191], [3.278, 8.792, 6.42], [14.442, 6.077, 10.412], [7.912, 3.86, 10.125], [11.245, 8.803, 2.551], [1.975, 2.705, 11.002], [2.095, 3.44, 2.416], [8.403, 13.784, 13.404], [5.844, 8.683, 12.88], [8.012, 13.811, 2.534], [11.361, 4.773, 11.802], [8.756, 13.475, 6.678], [0.721, 12.456, 2.254], [11.715, 11.334, 5.232], [4.518, 3.074, 13.55], [0.004, 7.309, 2.192], [14.098, 12.514, 13.252], [7.185, 2.499, 8.413], [4.158, 0.428, 8.345], [11.158, 1.179, 0.944], [9.61, 11.03, 9.764], [4.888, 9.635, 2.502], [3.679, 6.179, 10.305], [6.453, 4.856, 4.603], [8.271, 2.353, 11.962], [2.202, 3.365, 13.223], [12.97, 2.299, 9.618], [3.437, 11.938, 13.029], [8.282, 10.437, 0.577], [6.719, 10.44, 7.484], [13.61, 7.964, 5.684], [6.942, 5.705, 13.115], [10.209, 2.607, 7.119], [10.051, 8.654, 6.718], [11.581, 5.39, 7.821], [1.679, 4.012, 7.595], [13.512, 10.336, 10.046], [7.386, 2.552, 1.079], [4.802, 0.69, 2.793], [11.009, 10.72, 13.034], [12.623, 13.951, 7.523], [12.932, 12.9, 2.005], [11.263, 4.539, 3.843], [0.889, 13.57, 9.947], [14.292, 3.421, 1.934]]}}, "structure_relaxed_by_dft": {"cubic_cell_side_angstrom": 14.525, "positions_angstrom": {"Ge": [[11.559, 2.64, 5.125], [7.171, 9.286, 2.44], [2.553, 1.053, 3.082], [10.414, 0.333, 7.68], [8.57, 9.334, 8.382], [3.81, 7.511, 2.335], [3.514, 8.44, 13.313], [3.084, 11.188, 6.807], [8.931, 0.673, 0.739], [12.173, 9.134, 11.711], [4.139, 14.517, 6.098], [12.722, 4.673, 9.806], [1.81, 4.768, 9.839], [8.283, 3.873, 13.79]], "Sb": [[12.935, 13.748, 4.798], [5.088, 9.492, 9.33], [6.789, 12.64, 0.556], [14.049, 5.016, 3.731], [13.067, 12.669, 11.02], [11.921, 7.963, 8.267], [1.897, 13.9, 12.401], [0.22, 1.759, 7.851], [0.743, 9.032, 7.366], [13.313, 10.031, 3.904], [13.184, 10.249, 0.095], [7.988, 12.924, 9.035], [8.784, 7.163, 14.258], [10.068, 11.313, 2.889]], "Se": [[9.773, 0.162, 9.932], [13.892, 2.356, 5.387], [4.588, 12.297, 5.355], [2.564, 8.062, 11.135], [4.149, 6.003, 4.189], [3.616, 6.502, 0.19], [1.922, 0.42, 5.296], [10.618, 7.731, 10.624], [12.771, 3.425, 13.064], [12.004, 1.207, 13.134], [6.284, 6.688, 7.642], [4.744, 0.731, 13.856], [7.755, 7.257, 9.37], [13.471, 7.991, 13.306], [10.83, 0.593, 4.06], [0.72, 11.523, 6.533], [8.043, 10.456, 4.3], [5.542, 1.537, 4.977], [3.502, 11.569, 9.112], [4.563, 14.303, 11.723], [4.85, 2.719, 8.201], [1.682, 14.214, 1.332], [10.135, 5.028, 0.25], [2.241, 10.149, 14.283], [1.644, 8.085, 3.292], [6.238, 10.539, 11.452], [7.63, 6.393, 5.649], [7.829, 7.054, 2.181], [3.181, 8.863, 6.332], [14.509, 6.099, 10.525], [7.985, 3.869, 10.153], [11.346, 9.009, 2.512], [2.03, 2.705, 10.99], [2.146, 3.287, 2.325], [8.439, 13.747, 13.415], [5.868, 8.778, 12.958], [8.015, 13.863, 2.521], [11.372, 4.818, 11.778], [8.768, 13.503, 6.61], [0.812, 12.314, 2.372], [11.575, 11.469, 5.324], [4.623, 3.058, 13.511], [14.514, 7.066, 1.963], [14.177, 12.491, 13.362], [7.217, 2.615, 8.382], [4.192, 0.454, 8.44], [11.308, 1.009, 0.863], [9.668, 11.008, 9.651], [4.835, 9.672, 2.509], [3.727, 6.162, 10.329], [6.187, 4.896, 4.589], [8.348, 2.338, 11.984], [2.315, 3.34, 13.221], [12.989, 2.352, 9.626], [3.433, 11.898, 13.054], [8.306, 10.449, 0.643], [6.709, 10.457, 7.45], [13.564, 8.007, 5.644], [6.975, 5.7, 13.095], [10.205, 2.646, 7.048], [9.968, 8.54, 6.632], [11.733, 5.432, 7.797], [1.624, 4.094, 7.598], [13.675, 10.253, 10.224], [7.52, 2.544, 1.092], [4.898, 0.686, 2.879], [11.083, 10.736, 13.105], [12.612, 13.996, 7.578], [13.016, 12.731, 2.16], [11.4, 4.642, 3.843], [0.796, 13.567, 10.034], [14.359, 3.216, 1.868]]}}, "run_times": ["melt and quench on a learned NEP in LAMMPS, and an anneal on PET-MAD-S 1.6, 6 runs (100 atoms): 978 to 1,119 s each on 4 vCPUs (AMD EPYC).", "r²SCAN+rVV10 relaxation in VASP, 6 runs (100 atoms): 498 to 1,251 s each on 16 vCPUs (AMD EPYC, Intel Xeon).", "r²SCAN response to a field in VASP, 3 runs (100 atoms): 1,765 to 2,193 s each on 16 vCPUs (AMD EPYC, Intel Xeon).", "r²SCAN+rVV10 force constants in VASP, 3 runs (100 atoms): 577 to 832 s each on 16 vCPUs (Intel Xeon).", "r²SCAN+rVV10 elastic constants in VASP, 6 runs (100 atoms): 738 to 1,362 s each on 16 vCPUs (AMD EPYC, Intel Xeon).", "HSE06 levels in VASP, 4 runs (100 atoms): 181 to 377 s each on 16 vCPUs (AMD EPYC).", "r²SCAN optical spectrum in VASP, 4 runs (100 atoms): 554 to 962 s each on 16 vCPUs (AMD EPYC, Intel Xeon).", "r²SCAN response to a field in VASP, with no result: 103 s on 16 vCPUs (Intel Xeon)."]}